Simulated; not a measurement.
{"fragment": "H", "formula": "H", "covered_by": "CO*, 10 in the cell, or 8.6 a nm²", "face": "NiSi(111)", "about": "Part of a network of reactions for the thermal atomic layer deposition of NiSi on itself. The slab was cut from the crystal at rev-vdW-DF2's lattice (a = 5.156, b = 3.364, c = 5.600 Å), and is 8.2 Å thick, with its lowest 57% of atoms held and Ni and Si outermost. In rev-vdW-DF2 it had the lowest surface energy, by only 1 to 3%, of 39 endings of 9 low-index faces that aren't polar, each in its smallest cell, at chemical potentials midway between those of the film's equilibria with its two neighbouring solids. In rev-vdW-DF2's tests of this slab with Cl, CO and an adatom, a finer k-mesh than the energies' moved an energy of adsorption by up to 0.01 eV (0.8%), a wider cell (where the site was the same) by 0.009 eV (0.7%), and more held layers by 0.03 eV (2.3%), where the percentages are of those energies' mean size.", "method": "Plane-wave PAW DFT in our DFT code. rev-vdW-DF2 made the structures and vibrations, from starts that learned potentials proposed, and r²SCAN+rVV10, optB88-vdW and RPBE are single points on those structures. optB88-vdW is close kin to rev-vdW-DF2, so their agreement shows little. RPBE has no dispersion, so it binds large fragments too weakly, to the slab and to each other. A star marks what is adsorbed. Energies are electronic, with no zero-point energy unless they say so. PET-MAD ran with D3 dispersion. The slab is Ni42Si48, with its lowest 51 atoms held, in a cell of 1.16 nm² by 25 Å, with a dipole correction. Its k-mesh is 2×2 shifted for structures and 3×3 shifted for energies, which are extrapolated from a Gaussian smearing of 0.2 eV. Each energy had a search for lower electronic states. rev-vdW-DF2's also tested for a magnet, and the other methods have spin only where it found one. In a bond or a structure the slab's atoms are marked (s) and the layer's (l), and z is from the slab's highest atom under the layer alone. Atoms count as bonded within 1.22 times the sum of their covalent radii plus 0.1 Å, and hollows of different stacking aren't told apart. Wavenumbers are with the slab held still, so by the reduced mass the stretch of a bond to one of its atoms is too low, by up to about half where that atom is much the lighter. The layer is held still too, so the stretch of a heavy atom's bond to one of its light atoms can be several times too low. The layer's copies are spectators, and whatever the equation names is added to them. Every structure has that same count, which stay whole on the slab but are arranged anew, and its energy is taken against the layer alone, as its own search arranged it, which needn't be the lowest way. What is added can squeeze the spectators into the rest of a small cell, which can cost more than on a wide face at this coverage. Only a metal atom that is added, bare or in a complex, may bond to spectators, and not if one of its ligands is their like. Any other bond to one counts as another species, and so as another step. Whether such a layer would form, or last at a process's temperature, isn't tested here.", "the_layer_alone_in_rev-vdW-DF2": {"copies_by_their_bonds": {"C to 1 Ni": 6, "C to 2 Si": 2, "C to 1 Ni and 3 Si; O to 1 Si": 2}, "it_rebuilds_the_face": "It moves atoms of the slab by up to about 0.8 Å."}, "known_errors": ["Against 9 binding energies of H, O and small molecules on Ru, Rh and Ir, derived from measurements, the mean absolute error was 0.33 eV (29% of the mean size) in rev-vdW-DF2, 0.49 (43%) in r²SCAN+rVV10, 0.33 (29%) in optB88-vdW and 0.29 (25%) in RPBE. In rev-vdW-DF2, all of them were too strong. RPBE's error is mostly that of NH₃ and two alkanes, which it binds too weakly or not at all. In rev-vdW-DF2, 7 differences between them of over 0.2 eV (0.61 on average) were 25% off, and 100% had the right sign. So rev-vdW-DF2 missed our pass mark (0.2 eV and 25%, with differences under 50% off and 85% right in sign). Trends between faces are barely tested. No measured case had a halogen, a precursor or a large ligand, or was on Mo or a compound.", "That check is of clean faces. Among spectators only two values were checked, water's binding among O on Ru and CO's barrier to burning among O on Rh (with 0.44 of a layer, against the measured 0.5), and the mean absolute error was 0.18 eV (20% of the mean size) in rev-vdW-DF2, 0.33 (37%) in r²SCAN+rVV10, 0.18 (21%) in optB88-vdW and 0.27 (30%) in RPBE. These are too few for a pass.", "A lower arrangement may exist. A fragment that is no step's reactant has seldom had such a start.", "Of 161 random states and tops on covered faces, a search twice as long from another seed found one lower by over 0.1 eV for 29 (18%), by 1.12 eV at most, and only a higher one for 25. It found one for 1 of the 2 that had none.", "In 14 random cases with no spin in the narrower cells, VASP's r²SCAN+rVV10 gave the saddles' heights over their two ends within 0.008 eV of this program's on average (1.0% of their mean size), and 0.04 eV at worst."], "search": "The learned potential PET-MAD relaxed 118 starts, and then 64 changes to the lowest. Some were set aside, as a spectator rose out of contact with the slab (1 start); one of the slab's atoms left its site (1 start); it bonded to a spectator (1 start). Another learned potential relaxed the lowest again. DFT relaxed 3 of the proposed structures.", "reaction": "0.5 H2(g) → H*", "its_energy_eV": {"covered": {"rev-vdW-DF2": -0.38, "r²SCAN+rVV10": -0.35, "optB88-vdW": -0.37, "RPBE": -0.44, "range": "0.09 eV, 23% of their mean size (0.03 eV without RPBE)", "signs": "agree"}, "clean": {"rev-vdW-DF2": -0.61, "r²SCAN+rVV10": -0.74, "optB88-vdW": -0.61, "RPBE": -0.53}}, "rise_from_the_clean_face_eV": {"rev-vdW-DF2": 0.22, "r²SCAN+rVV10": 0.39, "optB88-vdW": 0.24, "RPBE": 0.09, "range": "0.30 eV, 128% of their mean size (0.17 eV without RPBE)", "signs": "agree"}, "in_rev-vdW-DF2": {"bonded": "H to 1 Si", "bonded_on_the_clean_face": "H to 1 Si", "bonds_to_the_slab_Å": {"H1–Si(s)": [1.5]}, "bader_charge_e": -0.63, "work_function_eV": {"the_layer_alone": 5.61, "with_it": 5.67}, "wavenumbers_cm-1": "627 680 2043", "to_the_nearest_spectators_Å": ["H1–C(l) 2.69", "H1–C(l) 2.80", "H1–C(l) 3.02"], "structure_Å": "H1 0.00 0.00 0.89; Si(s) 0.68 -0.24 -0.43; C(l) -2.54 0.84 1.20; C(l) 0.50 2.75 1.12; C(l) 1.98 -2.21 1.42"}, "notes_on_the_results": {"doubts": ["H*, with the layer, moves an atom of the slab by about 0.84 Å, so it doesn't simply lie on the face as that was cut."]}, "run_times": ["a search for a fragment's layers with the learned potential PET-MAD (132 atoms): 4,384 s on 16 vCPUs (AMD EPYC).", "anneals by molecular dynamics, and relaxations with a learned potential, and not DFT (110 atoms): 133 s on one shared H100.", "relaxations with a learned potential, and not DFT, 2 runs (110 to 111 atoms): 2 s each on one shared H100.", "rev-vdW-DF2 relaxation of a slab in our DFT code, 8 runs (110 to 111 atoms): 90 to 243 s each on 16 vCPUs (AMD EPYC, Intel Xeon).", "rev-vdW-DF2 single point on a slab in our DFT code, with a search for lower electronic states, 3 runs (110 to 111 atoms): 34 to 464 s each on 16 vCPUs (AMD EPYC, Intel Xeon).", "a search for a fragment's poses with the learned potential PET-MAD (91 atoms): 100 s on 16 vCPUs (AMD EPYC).", "a search for a fragment's poses among spectators with the learned potential PET-MAD (111 atoms): 500 s on 16 vCPUs (Intel Xeon).", "r²SCAN+rVV10 single point on a slab in our DFT code, with a search for lower electronic states, 2 runs (110 to 111 atoms): 178 to 182 s each on 16 vCPUs (AMD EPYC).", "optB88-vdW single point on a slab in our DFT code, with a search for lower electronic states, 2 runs (110 to 111 atoms): 83 s each on 16 vCPUs (AMD EPYC).", "RPBE single point on a slab in our DFT code, with a search for lower electronic states, 2 runs (110 to 111 atoms): 39 to 45 s each on 16 vCPUs (AMD EPYC).", "rev-vdW-DF2 force constants of an adsorbate by finite differences in our DFT code (111 atoms): 95 s on 16 vCPUs (AMD EPYC)."]}